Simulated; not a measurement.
{"formula": "Ba2Ca2BiPO", "space_group": "I4mm", "property": "band gap under pressure", "method": {"name": "r²SCAN+rVV10, from cells of slightly less and more volume with the shape and atoms relaxed, at 0 K", "program": "dft", "known_error": "In our tests of r²SCAN on nine mostly stiff crystals without moments, the gap's dE/d ln V was on average 1.0 eV from the measured one and its dE/dP 7 meV per GPa, though a soft crystal's error per GPa can be many times that."}, "notes": ["The remaining notes are on the crystal's structure and ground state.", "The ground state's two gaps alone don't show whether spin–orbit coupling has inverted the bands.", "Without spin–orbit coupling, the gap in r²SCAN+rVV10 of a compound of Pb, Bi or Po can be far wider than the real one, as it is in PbTe and Bi₂Te₃.", "With spin–orbit coupling a gap in r²SCAN+rVV10 is usually too narrow, unless the bands are inverted, so it needn't be nearer the real one than the gap without."], "caution": "Some of these results are doubtful; see the notes after them.", "structure": {"cell": {"a": 4.769, "c": 17.398}, "sites": [["Ba", "2a", 0, 0, 0], ["Ba", "2a", 0, 0, 0.3401], ["Ca", "4b", 0, 0.5, 0.1563], ["Bi", "2a", 0, 0, 0.7905], ["P", "2a", 0, 0, 0.5407], ["O", "2a", 0, 0, 0.1526]], "relaxed_in": "r²SCAN+rVV10", "starting_structure": "a calculated one from the Open Quantum Materials Database"}, "values": {"gap_slope_with_pressure_meV_per_GPa": -60.0, "gap_slope_with_log_volume_eV": 2.77, "least_direct_gap_slope_with_log_volume_eV": 2.77, "hydrostatic_bulk_modulus_GPa": 46.2}, "ground_state": {"method": "r²SCAN+rVV10", "program": "dft", "energy_above_hull_meV_per_atom": 21, "band_gap_eV": 0.6, "band_gap_with_spin_orbit_eV": 0.16, "magnetic_order": "none"}, "notes_on_the_results": {"notes": ["With 2% less and more volume (steps of 0.02 in ln V), and the shape and atoms relaxed, the pressure changes by +0.97 and −0.88 GPa, which is a bulk modulus of 46.2 GPa. Each 1% of volume changes a by 0.28% and c by 0.44%.", "The r²SCAN+rVV10 gap changes by −56 meV when squeezed and by +54 meV when stretched, so dE/d ln V is 2.77 eV and dE/dP is −60.0 meV per GPa.", "The gap stays direct, so the least direct gap has nearly the same slope.", "Spin–orbit coupling more than halves the gap in r²SCAN+rVV10, so these values, which leave it out, may be far off."]}, "run_times": {"this_property": ["r²SCAN+rVV10 relaxation in a fixed cell, 5 runs (7 atoms, 243 k-points): from 9 s (1 step) to 22 s (5 steps) on 16 vCPUs (AMD EPYC), summing to 71 s.", "r²SCAN+rVV10 single point with band energies, 3 runs (7 atoms, 147 k-points, bands at 27 k-points): 15 to 16 s each on 4 vCPUs (AMD EPYC), summing to 46 s.", "Together these used 22 vCPU-minutes."]}}